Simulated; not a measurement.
{"formula": "C10H18Cl3EuN2O5", "space_group": "P-1", "property": "orbital make-up of the electronic states", "method": {"name": "r²SCAN+rVV10, with Löwdin's projections of the states", "program": "our DFT code", "known_error": "In our tests on 61 crystals, our DFT code and VASP agreed within 0.05 eV on a centre and 1 point on a share nine times in ten, but another choice of orbitals often changes a share by 10 to 60% of itself, and typically moves a centre by 0.1 eV, or by 0.3 for an early metal's d and 0.7 for a metal's p."}, "notes": ["Our DFT code projects the states on free atoms' orbitals, made orthogonal by Löwdin's method, and our own script averages over energy, so counts and shares are approximate.", "A shell's centre is the mean energy of the middle 80% of its filled states, over all its element's atoms, and its marks are the means around their 10% and 90% points. Its count includes its share of the bonds, so a formally empty shell has one too.", "What a shell has below the lowest energy that is counted, as in the 2s bands of N, O and F, is left out, so its count can be short.", "Energies are from the valence-band top, and states are counted down to −12 eV. A shell may have gaps between its marks, so its centre is a mean and needn't be a level. Weight in a distant band can pull a mark far out, and the centre too.", "The shares of the highest filled and the lowest empty state are means over any states that are degenerate with them. Those within 0.3 eV can differ, since a flatter band nearby can outweigh that state.", "The rest of the states lies in shells that aren't named, such as most elements' outer s, or in no orbital, as between the atoms. Most metals' empty p shells aren't projected on, so their neighbours' counts and shares take in part of that weight.", "The d shell of Eu is wide enough to take in part of the neighbours' states, so its weight in the filled states can be too high.", "These states are calculated without spin–orbit coupling, which would split Eu 4f.", "The remaining notes are on the crystal's structure and ground state.", "r²SCAN puts Eu's filled 4f levels too high, which narrows the gap of a compound of divalent Eu or closes it, and its volume can be 5% too small. It also binds trivalent Eu too weakly, by about 0.6 eV for each Eu atom beyond its usual error, in our test against measurement.", "Beside the open 4f shell of trivalent Ce, Eu or Yb, the gap in r²SCAN+rVV10 usually opens at the 4f levels, and was 4 to 8 times too narrow in our tests on five oxides.", "r²SCAN+rVV10 can choose the wrong magnetic order, or give one to a crystal that really has none."], "caution": "The crystal's structure or ground state is in some doubt; see the notes after the results.", "values": {"filled_shells": {"N 2p": {"electrons_per_atom": 3.6, "centre_eV": -3.82, "lower_mark_eV": -9.2, "upper_mark_eV": -1.2}, "H 1s": {"electrons_per_atom": 0.5, "centre_eV": -6.06, "lower_mark_eV": -8.8, "upper_mark_eV": -2.9}, "Eu 5d": {"electrons_per_atom": 1.2, "centre_eV": -2.86, "lower_mark_eV": -6.0, "upper_mark_eV": -1.0}, "Eu 4f": {"electrons_per_atom": 6.2, "centre_eV": -1.23, "lower_mark_eV": -1.8, "upper_mark_eV": -0.6}, "C 2p": {"electrons_per_atom": 2.8, "centre_eV": -4.61, "lower_mark_eV": -9.6, "upper_mark_eV": -1.0}, "O 2p": {"electrons_per_atom": 5.0, "centre_eV": -4.28, "lower_mark_eV": -7.6, "upper_mark_eV": -1.6}, "Cl 3p": {"electrons_per_atom": 5.6, "centre_eV": -0.97, "lower_mark_eV": -1.9, "upper_mark_eV": -0.6}}, "shares_within_0.3_eV_of_the_valence_band_top_percent": {"C 2p": 87, "Cl 3p": 8, "N 2p": 3, "Eu 4f": 1, "O 2p": 1, "the rest": 1}, "shares_within_0.3_eV_of_the_conduction_band_bottom_percent": {"Eu 4f": 84, "Cl 3p": 5, "N 2p": 4, "O 2p": 3, "C 2p": 1, "the rest": 2}, "shares_of_the_highest_filled_state_percent": {"C 2p": 84, "Cl 3p": 9, "N 2p": 4, "Eu 4f": 1, "O 2p": 1, "the rest": 1}, "shares_of_the_lowest_empty_state_percent": {"Eu 4f": 86, "Cl 3p": 4, "N 2p": 4, "O 2p": 2, "C 2p": 1, "H 1s": 1, "the rest": 2}, "other_spins_edge_below_the_valence_band_top_eV": 0.01, "other_spins_edge_above_the_conduction_band_bottom_eV": 2.95, "top_and_bottom_have_opposite_spins": false}, "structure": {"cell": {"a": 6.882, "b": 10.983, "c": 11.303, "alpha": 89.01, "beta": 86.8, "gamma": 74.96}, "sites": [["N", "2i", 0.1104, 0.0874, 0.1962], ["N", "2i", 0.159, 0.3199, 0.1518], ["H", "2i", 0.029, 0.4579, 0.6139], ["H", "2i", 0.0272, 0.9589, 0.3104], ["H", "2i", 0.1355, 0.7794, 0.1749], ["H", "2i", 0.1409, 0.4999, 0.2084], ["H", "2i", 0.1969, 0.9214, 0.5205], ["H", "2i", 0.25, 0.455, 0.6378], ["H", "2i", 0.2601, 0.1002, 0.5215], ["H", "2i", 0.267, 0.571, 0.0153], ["H", "2i", 0.3011, 0.9021, 0.6388], ["H", "2i", 0.288, 0.8145, 0.9716], ["H", "2i", 0.3133, 0.2029, 0.8789], ["H", "2i", 0.3221, 0.0264, 0.9201], ["H", "2i", 0.3365, 0.0383, 0.3978], ["H", "2i", 0.3556, 0.3255, 0.4662], ["H", "2i", 0.3504, 0.4199, 0.8473], ["H", "2i", 0.4069, 0.3287, 0.3298], ["H", "2i", 0.4049, 0.6758, 0.3986], ["H", "2i", 0.4444, 0.2449, 0.641], ["Eu", "2i", 0.0047, 0.7338, 0.6538], ["C", "2i", 0.0931, 0.9716, 0.2234], ["C", "2i", 0.1548, 0.8704, 0.1464], ["C", "2i", 0.1814, 0.4362, 0.1337], ["C", "2i", 0.1919, 0.1073, 0.0884], ["C", "2i", 0.2093, 0.236, 0.0623], ["C", "2i", 0.2392, 0.8901, 0.0358], ["C", "2i", 0.2514, 0.4758, 0.0263], ["C", "2i", 0.258, 0.0097, 0.0065], ["C", "2i", 0.277, 0.27, 0.951], ["C", "2i", 0.2983, 0.3912, 0.933], ["O", "2i", 0.113, 0.511, 0.6402], ["O", "2i", 0.2126, 0.0806, 0.4456], ["O", "2i", 0.23, 0.8617, 0.5855], ["O", "2i", 0.2961, 0.3292, 0.3885], ["O", "2i", 0.4517, 0.3264, 0.6069], ["Cl", "2i", 0.0827, 0.6999, 0.4081], ["Cl", "2i", 0.3368, 0.6733, 0.7869], ["Cl", "2i", 0.4118, 0.0621, 0.6922]], "relaxed_in": "r²SCAN+rVV10", "starting_structure": "a measured one from the Crystallography Open Database"}, "ground_state": {"method": "r²SCAN+rVV10", "program": "our DFT code", "energy_above_hull_meV_per_atom": 137, "magnetic_order": "ferromagnetic", "kind_of_order_is_decided_in_this_method": false}, "notes_on_the_results": {"notes": ["The remaining notes are on the crystal's structure and ground state.", "Its Eu has a moment of about 6 μB, which marks it as trivalent, or nearly so. The real trivalent ion has no moment in its ground state, since its orbital moment, which is left out here, cancels its spin. r²SCAN+rVV10 also puts its one empty majority-spin 4f level at or just above the Fermi level, which closes any real gap or makes it far too narrow.", "The magnetic order is undecided, since the lowest states are too close to rank with confidence."]}, "run_times": {"this_property": ["Our DFT code, r²SCAN+rVV10 single point with density of states (78 atoms, 45 k-points, 270-point k-mesh for the density of states, spin-polarised): 11 min on 16 vCPUs (AMD EPYC)."]}}